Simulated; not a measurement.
{"formula": "KNF5", "space_group": "C2/m", "property": "effective masses", "method": {"name": "r²SCAN+rVV10 without spin–orbit coupling or phonons, as the bare bands' conductivity masses, averaged over each edge's carriers at 300 K", "program": "The DFT code and BoltzTraP2 26.3.1"}, "notes": ["The layers lie in the ab plane.", "A carrier's mass is the harmonic mean over directions.", "The distance to the next band is the least at one k-point, among the states within 0.1 eV of the edge.", "A density-of-states mass is that of one band with both spins which would hold as many carriers.", "The moments are held in their order, which a real crystal may have lost at 300 K. Another order, even of nearly the same energy, can halve or double a heavy mass.", "Values are capped at 50 mₑ. A heavier mass is only rough, and the interpolation's noise can make it far too light.", "Coordinates of k are in the reciprocal axes of the conventional cell.", "The remaining notes are on the crystal's structure and ground state.", "Where the moments lie on non-metals, the gap in r²SCAN+rVV10 can be far narrower than a hybrid functional's.", "r²SCAN+rVV10 can choose the wrong magnetic order, or give one to a crystal that really has none."], "caution": "Some of these results are doubtful; see the notes after them.", "values": {"electron_mass_mₑ": "over 50", "electron_masses_by_direction_mₑ": {"at 17° from the normal to the ab plane": "over 50", "along b": "over 50", "at 17° from a": "over 50"}, "electron_mass_within_layers_mₑ": "over 50", "electron_density_of_states_mass_mₑ": 23, "effective_density_of_conduction_states_at_300_K_per_cm3": 2.8e+21, "conduction_bottom_at": "Γ", "distance_to_the_next_conduction_band_of_its_spin_eV": 0.17, "distance_to_the_conduction_bottom_of_the_other_spin_eV": 4.53, "hole_mass_mₑ": 19, "hole_masses_by_direction_mₑ": {"along a": 8.3, "along b": 35, "normal to the ab plane": "over 50"}, "hole_mass_within_layers_mₑ": 14, "hole_density_of_states_mass_mₑ": 9.8, "effective_density_of_valence_states_at_300_K_per_cm3": 7.7e+20, "valence_top_at": "zone-boundary point k = (1, 0, −0.5)", "distance_to_the_next_valence_band_of_its_spin_eV": 0.01, "distance_to_the_valence_top_of_the_other_spin_eV": 0.13}, "structure": {"cell": {"a": 7.045, "b": 7.272, "c": 8.402, "beta": 97.17}, "sites": [["K", "4e", 0.25, 0.25, 0], ["N", "4i", 0.2145, 0, 0.4193], ["F", "4i", 0.0135, 0, 0.1171], ["F", "4i", 0.2982, 0, 0.5761], ["F", "4i", 0.4802, 0, 0.8833], ["F", "8j", 0.1942, 0.3523, 0.6428]], "relaxed_in": "r²SCAN+rVV10", "starting_structure": "a calculated one from the Alexandria database"}, "ground_state": {"method": "r²SCAN+rVV10", "program": "dft", "energy_above_hull_meV_per_atom": 28, "magnetic_order": "ferromagnetic", "kind_of_order_is_decided_in_this_method": false}, "notes_on_the_results": {"notes": ["The conduction band comes within 0.02 eV of its bottom at the zone-boundary point k = (1, 0, −0.5) too.", "Electrons, whose edge lies at Γ: 85 mₑ at 17° from the normal to the ab plane, 610 along b and 2700 at 17° from a, with a harmonic mean of 220. Within the layers the mass runs from 610 mₑ along b to 730 along a, with a harmonic mean of 660. Their band comes within 0.02 eV of that edge at the zone-boundary point k = (1, 0, −0.5), where the gap counts as direct. Their density-of-states mass, that of one band with both spins which would hold as many carriers as all their valleys do, is 23.0 mₑ. At the edge's own wavevector, the next band of its spin lies 0.22 eV higher. Among the states within 0.1 eV of the edge, that vertical distance falls to about 0.17 eV. The other spin's edge lies about 4.53 eV higher.", "Holes, whose edge lies at the zone-boundary point k = (1, 0, −0.5): 8.33 mₑ along a, 35.4 along b and 150 normal to the ab plane, with a harmonic mean of 19.4. Within the layers the mass runs from 8.33 mₑ along a to 35.4 along b, with a harmonic mean of 13.5. Their density-of-states mass, that of one band with both spins which would hold as many carriers as all their valleys do, is 9.77 mₑ. At the edge's own wavevector, the next band of its spin lies 0.06 eV lower. Among the states within 0.1 eV of the edge, that vertical distance falls to about 0.01 eV. The other spin's edge lies about 0.13 eV lower.", "The gap of these bands, 2.53 eV, is well under HSE06's, 4.40, so their edges may be other states than the real ones, or have other shapes.", "The remaining notes are on the crystal's structure and ground state.", "The crystal's relaxation began in space group P-1 with 14 atoms in the primitive cell, and ended within 0.03 Å of the higher symmetry of space group C2/m.", "The magnetic order is undecided, since the lowest states are too close to rank with confidence."], "on_the_method": {"known_error": "We have no test on magnets or on bands as narrow as its electrons' and holes', whose masses depend strongly on the functional, and whose real carriers often hop as small polarons."}}, "run_times": {"this_property": ["r²SCAN+rVV10 single point with band energies, 5 runs (14 atoms, 256 k-points, spin-polarised): from 15 s (bands at 1 k-point) to 31 s (bands at 304 k-points) on 16 vCPUs (AMD EPYC), summing to 2.0 min.", "BoltzTraP2, band interpolation and Boltzmann transport (14 atoms, 10 bands, 396 irreducible k-points): 6 s on 4 vCPUs (AMD EPYC).", "Together these used 32 vCPU-minutes."]}}